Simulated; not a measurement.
{"formula": "Ag4PbCl6", "space_group": "Cm", "property": "Bader charges", "method": {"name": "r²SCAN+rVV10, with Bader's analysis of the density", "program": "our DFT code", "known_error": "In our tests on over 100 crystals, our DFT code's and VASP's mean charges of an element differed by 0.01 e in the median, and by about 0.3 e at most, in perchlorates, where our DFT code's match a calculation with all the electrons."}, "notes": ["Sites are numbered by element in the order of the structure's list, and are given only where an element's atoms differ by 0.05 e or more.", "A Bader charge is not an oxidation state: in a salt it's usually smaller, and in an alloy it also counts how the atoms share the space.", "Our own script averages the atoms' charges, and gives any maximum of the density on a bond between two like atoms of a non-metal or metalloid to those atoms.", "The values leave out spin–orbit coupling.", "The remaining notes are on the crystal's structure and ground state.", "r²SCAN+rVV10 puts Cu's and Ag's filled d levels too high, so such a compound's gap is typically 1 to 2 eV too narrow, and can close.", "With spin–orbit coupling a gap in r²SCAN+rVV10 is usually too narrow, so it needn't be nearer the real one than the gap without."], "caution": "The crystal's structure or ground state is in some doubt; see the notes after the results.", "values": {"mean_charges_e": {"Ag": 0.6, "Pb": 1.35, "Cl": -0.62}, "charges_of_unlike_sites_e": {"Cl1": -0.59, "Cl2": -0.6, "Cl3": -0.63, "Cl4": -0.64}, "mean_basin_volumes_Å3": {"Ag": 19.3, "Pb": 23.9, "Cl": 25.2}}, "structure": {"cell": {"a": 7.069, "b": 7.056, "c": 10.843, "beta": 109.41}, "sites": [["Ag", "2a", 0, 0, 0], ["Ag", "2a", 0.4462, 0, 0.9728], ["Ag", "4b", 0.3041, 0.2202, 0.6604], ["Pb", "2a", 0.6474, 0, 0.3111], ["Cl", "2a", 0.6057, 0, 0.7975], ["Cl", "2a", 1.068, 0, 0.7743], ["Cl", "4b", -0.0153, 0.2547, 0.4609], ["Cl", "4b", 0.3283, 0.2482, 0.117]], "relaxed_in": "r²SCAN+rVV10", "starting_structure": "a calculated one from the Alexandria database"}, "ground_state": {"method": "r²SCAN+rVV10", "program": "our DFT code", "energy_above_hull_meV_per_atom": 67, "magnetic_order": "none"}, "notes_on_the_results": {"notes": ["The remaining notes are on the crystal's structure and ground state.", "The crystal's relaxation moved far from the starting structure."]}, "run_times": {"this_property": ["Our DFT code, r²SCAN+rVV10 single point with Bader charges (11 atoms, 144 k-points): 8 s on 16 vCPUs (AMD EPYC)."]}}